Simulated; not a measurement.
{"formula": "Sr3Cu2Fe2O5S2", "space_group": "I4/mmm", "property": "lattice thermal conductivity", "of": {"temperature_K": 300}, "method": {"name": "the phonons' Boltzmann equation with three-phonon, four-phonon and isotope scattering but none by spins, and wave-like tunnelling between branches, on forces from r²SCAN", "program": "The DFT code, phono3py 4.13 and FourPhonon 1.3, with our own scripts for the force constants", "known_error": "In our tests near 300 K, some in PBEsol, crystals that were too anharmonic for this method or had imaginary modes came out at 0.3 to 4 times the measured value."}, "notes": ["The crystal is taken as perfectly ordered, and any mixing of its elements on one kind of site, as in a solid solution, would usually lower the conductivity, and greatly if their masses differ widely.", "An element's sites are numbered in the order in which the structure lists them.", "Wavevectors q are in the reciprocal axes of the conventional cell.", "The remaining notes are on the crystal's structure and ground state.", "r²SCAN can choose the wrong magnetic order, or give one to a crystal that really has none."], "caution": "Some of these results are doubtful; see the notes after them.", "structure": {"cell": {"a": 3.901, "c": 26.477}, "sites": [["Sr", "2a", 0, 0, 0], ["Sr", "4e", 0, 0, 0.1414], ["Cu", "4d", 0, 0.5, 0.25], ["Fe", "4e", 0, 0, 0.4291], ["O", "2b", 0, 0, 0.5], ["O", "8g", 0, 0.5, 0.0811], ["S", "4e", 0, 0, 0.3028]], "relaxed_in": "r²SCAN", "starting_structure": "a calculated one from the Materials Project"}, "values": {"conductivity_W_per_m_K": null}, "ground_state": {"method": "r²SCAN", "program": "dft", "energy_above_hull_meV_per_atom": 0, "magnetic_order": "antiferromagnetic"}, "notes_on_the_results": {"notes": ["The conductivity isn't settled, since at 300 K the calculated widths of its phonons are on average 8.2% of their frequencies, and we trust this perturbation theory only up to 8%. Without four-phonon scattering, whose calculated rates are unsure once they are so high, the mean width would be 4.2%. The fitted force constants give no imaginary phonon.", "The solution itself came to 1.93 W/(m K), as a mean over directions. That and the figures below may be far off, and count as no values. In our tests, crystals that were too anharmonic mostly came out at 0.4 to 0.9 times their measured conductivities, but CuI at 4 times. The force constants were fitted to the forces in 38 randomly displaced supercells, with Born charges found by perturbation theory with PBEsol+U, on the crystal as relaxed in that, with a U of 3.5 eV on Fe.", "By direction, the solution came to 2.39 W/(m K) in the plane of a and b, and 1.02 along c.", "The forces are those of the antiferromagnetic state that was calculated, at 0 K. Its spins then have less symmetry than the crystal, so the fit averages the force constants over their domains, and misses the harmonic forces by 0.8%. Heat that the spins carry is left out, and so is their scattering of phonons. That scattering would lower the lattice's part, above all where the spins are disordered. In our test at 300 K, MnF₂, MnO and MnTe, and NiO and Fe₂O₃ with a U, came out at 0.7 to 1.4 times their measured conductivities, but Cr₂O₃ at 3.4 times.", "The heat capacity is 2.50 MJ/(m³ K). In displacements as large as classical thermal motion's, the cubic forces are 18% of the harmonic ones. The strongest bonds set that figure, which says little of a loosely held atom. Over all the modes, most of which carry little heat, the phonons' widths are on average 8.2% of their frequencies, and would be 4.2% without four-phonon scattering. Four-phonon collisions make 20% of the scattering of those that carry the heat.", "Half of the heat is carried by phonons below 117 cm⁻¹, and nine tenths below 403, in a spectrum that reaches 754 and whose widest gap runs from 631 to 709. Half is carried by free paths of over 2.2 nm, in modes that hold 5.0% of the heat capacity. Half is carried by phonons that are faster than 2.6 km/s, and half by those that live longer than 1.3 ps. These medians follow whichever modes still carry the heat, so more scattering can raise them. Those figures are of the mean over directions. In the worst one, half of the heat is carried by modes that hold 0.02% of the heat capacity, and the carriers' velocities have a median component that way of 4.5 km/s, and their lifetimes a median of 27 ps. In the best, those are 4.4%, 1.9 km/s and 0.96 ps.", "By frequency, in steps of 50 cm⁻¹ from zero, the shares of the heat are 31, 13, 14, 3, 10, 7, 9, 3, 4 and 4%, with 2% above 500. By branch, counted from the lowest at each wavevector, the first 6 carry 14, 11, 14, 1, 2 and 0%, and the other 36 together 58%.", "These are the 8 modes with the largest shares of the heat on this mesh of 486 wavevectors, each with its number of equivalent wavevectors, its frequency, speed and lifetime, and their joint share: branch 3 at q = (0, 0, 1/3), ×2, 20 cm⁻¹, 4.8 km/s, 74 ps, 6.8%; branch 1 at q = (1/9, 0, 1/3), ×8, 30 cm⁻¹, 2.8 km/s, 12 ps, 4.2%; branch 1 at q = (1/9, 0, 0), ×4, 30 cm⁻¹, 3.0 km/s, 14 ps, 3.4%; branch 2 at q = (1/9, 0, 1/3), ×8, 35 cm⁻¹, 2.8 km/s, 7.6 ps, 2.5%; branch 2 at q = (1/9, 0, 0), ×4, 33 cm⁻¹, 2.9 km/s, 9.1 ps, 1.9%; branch 3 at q = (1/9, 0, 0), ×4, 52 cm⁻¹, 4.4 km/s, 3.9 ps, 1.9%; branch 3 at q = (0, 0, 2/3), ×2, 40 cm⁻¹, 4.5 km/s, 18 ps, 1.8%; branch 3 at q = (1/9, 0, 1/3), ×8, 56 cm⁻¹, 3.6 km/s, 3.0 ps, 1.8%. The modes nearest Γ also stand for the longer waves that the mesh misses, so their shares, and those of the lowest frequencies, depend on the mesh. The four-phonon rates are sampled at random, so the lifetime and share of a mode that is scattered mostly that way can be far off.", "It would be 30% higher without four-phonon scattering, the same with one isotope of each element, and the same by relaxation times, which treat every collision as resisting the flow. Tunnelling between modes gives 22% of it, or 0.42 W/(m K), which is left out of the shares of the heat above. Our own correction for the longest sound waves, which phono3py's mesh samples poorly, gives 3% of the conductivity. In grains of 100 nm, whose walls scatter every phonon, it is 1.74 W/(m K), or 90% as much. Of the heat in those grains, tunnelling aside, half is carried below 139 cm⁻¹ and nine tenths below 419, and the lowest three branches carry 31%. With the bulk crystal's tunnelling, the conductivity within such a grain is 2.24 W/(m K) along a, 2.24 along b and 0.72 along c. Tunnelling isn't calculated again for the mean values without four-phonon scattering, with one isotope of each element and in grains, but is held at 0.42 W/(m K).", "By the fitted force constants, the lowest optical mode at Γ is 61 cm⁻¹, moving the atoms mostly perpendicular to c, with 64% of its kinetic energy on Cu and 23% on Sr (21% on Sr1); and the lowest mode of the waves that double the cell, at the zone-boundary point q = (0, 0, 1), is 36 cm⁻¹, moving the atoms mostly perpendicular to c, with 55% of its kinetic energy on Sr (27% on Sr2 and 27% on Sr1), 25% on Fe and 16% on O (12% on O2). Under 40 cm⁻¹ the fit can be off by tens of cm⁻¹, and can hide a weak instability.", "At 300 K its phonons are strongly damped. Heat then also shifts their frequencies, which is left out, and can change the value by a third or more.", "A separate calculation of its harmonic spectrum, by frozen waves, found no imaginary mode at its own wavevectors.", "The remaining notes are on the crystal's structure and ground state.", "Without a U, the gap in r²SCAN of a compound with moments on an open d shell can be several times too narrow."]}, "run_times": {"this_property": ["Drawing of randomly displaced supercells: 2 s on 4 vCPUs (AMD EPYC).", "r²SCAN single point, 42 runs (spin-polarised): from 53 s (84 atoms, 6 k-points) to 9.8 min (140 atoms, 20 k-points) on 16 vCPUs (AMD EPYC), summing to 1.7 h.", "PBEsol+U single point (28 atoms, 20 k-points, spin-polarised): 28 s on 4 vCPUs (AMD EPYC).", "PBEsol+U single point, 2 runs (28 atoms, spin-polarised): 29 s (100 k-points) and 38 s (160 k-points) on 16 vCPUs (AMD EPYC).", "PBEsol+U relaxation (28 atoms, 60 k-points, spin-polarised, 6 steps): 32 s on 16 vCPUs (AMD EPYC).", "PBEsol+U single point with band energies, 2 runs (28 atoms, 100 k-points, spin-polarised): 39 s (bands at 39 k-points) and 55 s (bands at 83 k-points) on 16 vCPUs (AMD EPYC).", "PBEsol+U DFPT permittivity and Born charges with their ground state (28 atoms, 60 k-points, 288-point k-mesh for the field's response in a reduced basis, spin-polarised): 13 min on 32 vCPUs (AMD EPYC).", "phono3py and FourPhonon, phonon Boltzmann transport with three-phonon scattering and randomly sampled four-phonon processes, after a fit of force constants to given forces (14 atoms, 486 three-phonon q-points): 3.0 min on 16 vCPUs (Intel Xeon).", "Together these used 36 vCPU-hours."]}}